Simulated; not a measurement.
{"formula": "Ga7AlP8", "space_group": "F-43m", "property": "Seebeck coefficient against doping and temperature", "of": {"carriers": "holes"}, "method": {"name": "Boltzmann equation at a constant relaxation time, on r²SCAN's bands with spin–orbit coupling", "program": "The DFT code and BoltzTraP2 26.3.1"}, "notes": ["BoltzTraP2 interpolated the bands from 120 k-points that symmetry leaves distinct, and misses further points near the edges by about 1 meV.", "Each mass is that of one parabolic band with as many holes and the same conductivity or Seebeck coefficient.", "While one sign of carrier conducts, the coefficient depends on how the relaxation time changes with energy, and not on its length. The second set of values has scattering in proportion to the density of states, which in doped crystals missed measurements by more, nearly always falling short, and sometimes had the wrong sign.", "The highest power factor is sought among the dopings of 10¹⁷ to 10²¹ per cm³ that give the coefficient the carriers' own sign, and leave the Fermi level within 0.5 eV of the gap.", "Doping only moves the Fermi level in the static crystal's bands, which is crude at 10²¹ per cm³. Phonon drag and polarons are left out, and whether the crystal can be so doped or so heated isn't calculated.", "The remaining notes are on the crystal's structure and ground state.", "The gap in r²SCAN is typically 20 to 30% too narrow, by our tests."], "caution": "Some of these results are doubtful; see the notes after them.", "structure": {"cell": {"a": 10.912}, "sites": [["Ga", "4a", 0, 0, 0], ["Ga", "24g", 0.0001, 0.25, 0.25], ["Al", "4b", 0.5, 0.5, 0.5], ["P", "16e", 0.375, 0.375, 0.375], ["P", "16e", 0.875, 0.875, 0.875]], "relaxed_in": "r²SCAN", "starting_structure": "an ordered model of a disordered alloy, made by putting other elements into a structure from the Materials Project or the Crystallography Open Database and relaxing it with the learned potential PET-OMat"}, "values": {"net_doping_per_cm3": [1e+18, 1e+19, 1e+20, 1e+21], "seebeck_coefficient_microvolt_per_K": {"300 K": [523, 328, 159, 45], "600 K": [630, 433, 242, 86], "900 K": [685, 487, 292, 117]}, "seebeck_coefficient_with_scattering_by_density_of_states_microvolt_per_K": {"300 K": [436, 247, 104, 28], "600 K": [559, 363, 184, 55], "900 K": [623, 425, 236, 79]}, "conductivity_over_relaxation_time_1e18_per_ohm_m_s": {"300 K": [0.056, 0.56, 5.6, 57], "600 K": [0.056, 0.56, 5.7, 56], "900 K": [0.056, 0.56, 5.6, 55]}, "undoped_seebeck_coefficient_microvolt_per_K": {"900 K": -90}, "undoped_seebeck_coefficient_with_scattering_by_density_of_states_microvolt_per_K": {"900 K": -90}, "undoped_conductivity_over_relaxation_time_1e18_per_ohm_m_s": {"900 K": 0.00018}, "undoped_carriers_of_each_sign_per_cm3": {"900 K": 1500000000000000.0}, "fermi_level_below_the_valence_band_top_eV": {"300 K": [-0.08, -0.02, 0.06, 0.26], "600 K": [-0.23, -0.11, 0.02, 0.25], "900 K": [-0.4, -0.22, -0.04, 0.24]}, "conductivity_mass_in_electron_masses": {"300 K": [0.5, 0.5, 0.5, 0.5], "600 K": [0.5, 0.5, 0.5, 0.5], "900 K": [0.5, 0.5, 0.5, 0.52]}, "seebeck_mass_in_electron_masses": {"300 K": [1.3, 1.3, 1.4, 1.5], "600 K": [1.4, 1.4, 1.5, 1.5], "900 K": [1.5, 1.5, 1.5, 1.5]}, "highest_power_factor_over_relaxation_time_1e10_W_per_m_K2_s": {"300 K": 16, "600 K": 45, "900 K": 78}, "doping_at_that_power_factor_per_cm3": {"300 K": 2e+20, "600 K": 5e+20, "900 K": 7e+20}, "seebeck_coefficient_at_that_power_factor_microvolt_per_K": {"300 K": 111, "600 K": 128, "900 K": 143}, "gap_of_these_bands_eV": 1.83}, "ground_state": {"method": "r²SCAN", "program": "dft", "energy_above_hull_meV_per_atom": 2, "magnetic_order": "none"}, "notes_on_the_results": {"notes": ["The bands have a gap of 1.83 eV, against a gap of 1.86 eV without spin–orbit coupling.", "Within 0.3 eV of their top, the valence bands have maxima at Γ (one valley, shared by 2 bands) and at Γ (one valley, 0.08 eV lower).", "The undoped values hang on the gap, and the coefficient above all on the assumption that electrons and holes have the same relaxation time. At 900 K they hold only for a perfect crystal, since a real one's defects can outnumber so few carriers. At 900 K the coefficient can be tens of μV/K off, since the sums count no state over 18 kT from the Fermi level. At 300 and 600 K the gap is too wide for the sums to give them."], "on_the_method": {"known_error": "In our only tests with gaps over 1 eV in r²SCAN, on three oxides and TiCoSb, whose gaps reach 2.2 eV, it fell short of all 14 measured coefficients, typically by a third."}}, "run_times": {"this_property": ["r²SCAN+SOC single point with band energies, 4 runs (16 atoms, 3×3×3 k-mesh): from 8 s (bands at 14 k-points) to 37 s (bands at 51 k-points) on 16 vCPUs (AMD EPYC), summing to 89 s.", "BoltzTraP2, band interpolation and Boltzmann transport (16 atoms, 42 bands, 120 irreducible k-points): 12 s on 4 vCPUs (AMD EPYC).", "BoltzTraP2, band interpolation and search for valleys (16 atoms, 42 bands, 120 irreducible k-points): 16 s on 4 vCPUs (AMD EPYC).", "Together these used 26 vCPU-minutes."]}}